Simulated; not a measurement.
{"formula": "Ba6Ga5N", "space_group": "R-3c", "property": "relaxed structure and formation energy", "method": {"name": "r²SCAN", "program": "dft", "known_error": "On alloys and other crystals with few anions or none in our tests, it missed measured formation enthalpies by 0.05 eV per atom and volumes by 1.5% on average. Its competing phases and elements may have used one too. Put on one zero, their energies agreed within 0.13 meV per atom in nine of ten, but about one magnetic run in fifty ended in another state."}, "notes": ["A learned potential took the relaxation's first steps, and DFT finished it. No distortion of lower symmetry was looked for, except any that an order of spins or orbitals brings, so the crystal may be unstable against one.", "The hull is built from a list of measured and predicted phases of these elements, in the same method. Most of those were relaxed by a learned potential and then loosely by DFT, which in a few left the potential's cell as it was.", "The states at the Fermi level are averaged over about 0.1 eV.", "A label such as Ga1 counts that element's sites, in the structure's order.", "The formation energy is relative to bcc Ba, α-Ga and N₂ molecules.", "Our list of phases has no other structure of this formula, so none was compared."], "values": {"formation_energy_eV_per_atom": -0.574, "energy_above_hull_meV_per_atom": 0, "cohesive_energy_eV_per_atom": 3.17, "band_gap_eV": 0.0, "states_at_fermi_level_per_eV_per_atom": 0.55, "unenhanced_sommerfeld_coefficient_mJ_per_K2_per_mol_of_atoms": 1.29, "density_g_per_cm3": 5.21, "volume_Å3_per_atom": 31.52, "magnetic_order": "none", "dimensions_of_bonding": 3, "is_polar": false, "nearest_neighbours_Å": {"Ga–Ga": 2.68, "Ba–N": 2.73}, "neighbours": {"Ba": "1 N at 2.73 Å and 5 Ga at 3.47 to 3.70 Å", "Ga1": "3 Ga at 2.68 Å and 3 Ba at 3.47 Å", "Ga2": "4 Ga (2 at 2.68 and 2 at 2.74 Å) and 6 Ba (2 at 3.48, 2 at 3.58 and 2 at 3.63 Å)", "N": "6 Ba at 2.73 Å [NBa₆ octahedron]"}, "shortest_distances_of_other_pairs_Å": {"Ba–Ba": 3.77}, "lowest_mixture_of_other_formulas": [{"formula": "Ba5Ga6", "space_group": "P6_3/mcm", "share_of_atoms": 0.688, "formation_energy_eV_per_atom": -0.515, "structure_is_from": "the Materials Project"}, {"formula": "Ba2N", "space_group": "R-3m", "share_of_atoms": 0.25, "formation_energy_eV_per_atom": -0.59, "structure_is_from": "the Materials Project"}, {"formula": "BaGa2", "space_group": "P6/mmm", "share_of_atoms": 0.062, "formation_energy_eV_per_atom": -0.577, "structure_is_from": "the Materials Project"}], "energy_above_that_mixture_meV_per_atom": -37}, "measured": ["Measured: density 5.21 g/cm³ (trigonal, calculated from X-ray cell)."], "structure": {"cell": {"a": 7.904, "c": 41.942}, "sites": [["Ba", "36f", 0.0082, 0.4426, 0.2025], ["Ga", "12c", 0, 0, 0.1983], ["Ga", "18e", 0.8002, 0, 0.25], ["N", "6b", 0, 0, 0]], "relaxed_in": "r²SCAN", "before_relaxation": {"source": "a calculated one from the Materials Project", "space_group": "R-3c", "cell": {"a": 7.962, "c": 42.059}, "sites": [["Ba", "36f", 0.0074, 0.4421, 0.2029], ["Ga", "12c", 0, 0, 0.1984], ["Ga", "18e", 0.8009, 0, 0.25], ["N", "6b", 0, 0, 0]]}}, "notes_on_the_results": {"notes": ["The relaxed crystal is itself among the listed phases, one from the Materials Project, and the Materials Project or the COD lists a sample in its space group.", "No moments survive from a start with parallel spins. The first, coarse run had moments, which died in the relaxation."]}, "run_times": {"relaxation_and_ground_state": ["The learned potential PET-MAD, first guess at the structure, which DFT may not use (24 atoms): 11 s on 4 vCPUs (Intel Xeon).", "r²SCAN single point, 2 runs (24 atoms): 15 s (49 k-points, light settings) and 43 s (16 k-points, spin-polarised) on 4 vCPUs (AMD EPYC).", "r²SCAN single point, 2 runs (24 atoms): 11 s (49 k-points, spin-polarised, light settings) and 18 s (196 k-points) on 16 vCPUs (AMD EPYC).", "r²SCAN relaxation, 2 runs (24 atoms, 50 k-points, spin-polarised, 4 steps): 60 s each on 16 vCPUs.", "r²SCAN single point with band energies (24 atoms, 64 k-points, bands at 56 k-points): 25 s on 16 vCPUs (AMD EPYC).", "Together these used 51 vCPU-minutes."]}}